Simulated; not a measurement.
{"title": "A matched pair for the selective deposition of ZrO₂: Zr(NMe₂)₄, with no inhibitor, on Cu(111) and on SiO₂", "precursor": "Zr(NMe₂)₄ [tetrakis(dimethylamido)zirconium]", "series": ["Selective deposition: Zr(NMe₂)₄ [tetrakis(dimethylamido)zirconium], with no inhibitor, on two surfaces. The first is each member in turn, and the second is amorphous SiO₂ with 4.1 OH per nm²", "Selective deposition: each precursor, with no inhibitor, on two surfaces. The first is bare Cu(111), and the second is amorphous SiO₂ with 4.1 OH per nm²", "Selective deposition: Zr(NMe₂)₄ [tetrakis(dimethylamido)zirconium], with no inhibitor, on two surfaces. The first is bare Cu(111), and the second is each member in turn"], "method": "Plane-wave PAW DFT, on periodic slabs. Learned potentials quenched any glass and proposed the poses and paths, and r²SCAN+rVV10 refined the lowest, so it gives the structures, bond lengths and charges. The other functionals' energies are single points on those structures, with hybrids only where the slab has a gap. A lower pose or path may exist, and only a few sorts of first reaction were searched.", "known_errors": "Such calculations failed our test of whether they predict a measured selectivity. A kinetic rule, which we fixed beforehand, turned their energies into a call of growth on one surface, on the other, or with no selectivity. It was right for 22 of 50 published cases (44%), where always saying “no selectivity” is right for 25. Of the 25 selective cases it got 6 and had 3 backwards, and it called 9 of the other 25 selective. Where all the functionals agreed it was right for 19 of 38. On 24 further cases it got 11, as does that same guess. This tests the slabs, the energies and that rule together, and says nothing of any one energy's accuracy. The simpler comparisons of rates that are given here weren't tested themselves, and neither they nor the methods' agreement should be read as a forecast of whether or where a film grows. Each surface is one small, ideal patch, which is taken to stay as it is. A rate is that of the most reactive site that was found, however scarce, so a face with few such sites can seem as reactive as one with many. Steps, grain boundaries, dirt, later reactions, the precursor's decomposition in the gas and the growth of nuclei are left out, so a ratio of first steps' rates isn't a film's selectivity. This method's transition states missed our check against measurements: r²SCAN+rVV10 put 18 of 19, mostly of small molecules on silicon and metals, lower against the gas than experiments do, and was off by 0.38 eV on average (76% of their mean size, or 3.7 decades in a rate at 250 °C), and rev-vdW-DF2 by 0.30 eV (59%). A second check judged r²SCAN+rVV10's mean errors by pass marks that we fixed beforehand. Its measurements are mostly of small molecules, and its desorptions mostly of weakly bound ones, near 200 K. The 55 free-energy barriers to desorption from metals were 22% off, mostly too high, which passes, but is no better than guessing one value for all (rev-vdW-DF2 was 30% off, mostly too low, and misses). Without Au and Ag r²SCAN+rVV10's error is 32%, which would miss. The 31 on bare oxides and graphite were 18% off, which passes (rev-vdW-DF2 was 29% off, and misses). The 20 prefactors of desorption were 1.5 decades off, mostly too high, which only just passes, but is no better than guessing one value for all. The 16 free-energy barriers to a first reaction on metals were 26% off, mostly too low, which misses (rev-vdW-DF2 was 26% off, mostly too low, and misses). The 14 free-energy barriers to a layer's decomposition on metals were 51% off, mostly too high, which misses, and is no better than guessing one value for all (rev-vdW-DF2 was 50% off, and misses). The worst was four times too high, in a perfect layer that left its fragments no free site, and 3 more layers gave no value. The 10 chances that a precursor reacts at a collision were 4.2 decades off, too high in 8, which misses, and is no better than guessing one value for all (rev-vdW-DF2 was 4.0 decades off, too high in 8, and misses). About half of those references are our estimates from the dose that saturates a face, whereas the calculation is for its best site. The 12 chances that H₂ or CH₄ reacts at a collision with a metal were 1.6 decades off, too high in 12, which passes (rev-vdW-DF2 was 1.0 decades off, too high in 10, and passes). The 43 full layers' densities were 27% off, which misses. On metals the outcome was right for 42 of 43 molecules that react on heating, and 18 of 27 that leave whole, which misses. Another 5 of its slowest cases hadn't ended. No rate was checked for a precursor of Mo, Ru or Hf, on a native oxide, or for any precursor on a layer. The SiO₂ slab isn't in its lowest form. The values here count from the slab as it was prepared, unless they say otherwise.", "definitions": "Energies are electronic ones, in eV, with no zero-point term. A binding energy, a top and a reaction energy count from the surface and the molecule apart, and are negative where they lie lower. A reaction's top is its highest saddle, or what stands in for one, and its products may lie higher still. Its barrier is that top above the whole molecule's bound state, as it's given. No barrier was searched between that state and the gas or a path's start, so the desorption barrier is taken as the binding's size. A reaction's values are those of the site where its path was followed, and its product may lie lower at another. A table of the fastest reaction's rates takes each method's own fastest at each temperature. A star marks what is bound to the surface, and ·H a molecule or ligand that has taken up a hydrogen.", "rates": {"about": "Rates are by transition-state theory, from each named method's energies on r²SCAN+rVV10's structures, with a value for each temperature. The spread is the range of the methods' logarithms. rev-vdW-DF2 and optB88-vdW are close kin, so their agreement shows little. Gases are ideal, with their translation, rigid rotation, symmetry number and spin. Calculated vibrations are r²SCAN+rVV10's harmonic ones, of the whole molecule and of the surface's light atoms that it engages. A small imaginary one counts as real, and any under 50 cm⁻¹ is raised to that. Estimated vibrations come from a rule of ours, which turns a gas's rigid motions into soft vibrations and is fitted to calculated ones, so their prefactors are only typical ones. On 919 calculated states, most of them outside that fit, it misses the free energy's thermal part by 12% on average (about 13-fold in a rate at 280 °C), and by far more with bulky ligands, so it's shifted to match a like calculated state where there is one. Every site is taken to cover 0.2 nm², to match the calculated one, to ignore its neighbours and to trap each molecule that strikes it while it's empty. Desorption follows from that by detailed balance. “At once” marks a constant over kT/h, about 10¹³ s⁻¹, where this theory fails and no spread is given. A reaction's rate is how fast an unreacted site is converted for good, if that were its only reaction. A product can fall back until its by-product leaves, or until a further step uses it up, which is assumed to take a second. Only the time that a site spends unreacted is counted, so a rate can exceed that step's. A reaction with no barrier, whose product lies below the bound molecule, is taken straight from the gas, with no wait as that molecule, so its rate is an upper limit. An H atom that splits off an arriving molecule on a metal is assumed not to return. The rate includes the wait for a molecule, so it can't exceed the collisions, and methods that all reach that limit may still differ on the barrier. Tunnelling, other conformers and a weakly bound molecule's free gliding are left out, so the spread isn't the whole error. These are single steps on an ideal face, and not rates of growth.", "celsius": [150, 250, 350], "pressures_Pa": {"precursor": 10}}, "surfaces": {"Cu(111)": {"is": "bare Cu(111)", "work_function_eV": {"r²SCAN+rVV10": 4.93}}, "SiO₂": {"is": "amorphous SiO₂ with 4.1 OH per nm²", "note": "This is one patch of 1.5 nm² of one glass, whose sites differ from each other and from other patches'. It has strained small rings, and hollows about 5 Å deep.", "slab's_band_edges_from_the_vacuum_eV": {"r²SCAN+rVV10": {"highest_filled": -8.15, "lowest_empty": -1.93}, "HSE06-D3(BJ)": {"highest_filled": -9.09, "lowest_empty": -1.75}}}}, "precursor_on_the_clean_surfaces": {"Cu(111)": {"cell": "0.88 nm², 64 atoms before the gas, 4×4 k-points and 510 eV", "doubts": ["Some of these results are doubtful; see the notes after them."], "whole_molecule": {"held_by": "2 bonds between its N and the face's Cu and 4 bonds between its Zr and the face's Cu", "shortest_distances_Å": {"its N to the face's Cu": 2.04, "its Zr to the face's Cu": 2.91}, "its_most_stretched_bond": "Zr–N, by 12%", "bader_charge_of_the_bound_molecule_e": 0.05, "binding_energy_eV": {"r²SCAN+rVV10": -2.07, "rev-vdW-DF2": -1.43, "optB88-vdW": -1.67, "spread": "0.64 eV (31%)"}, "vibrations": "calculated", "desorption": {"log10_prefactor_per_second_at_250_C": 22.5, "log10_rate_constant_per_second": {"r²SCAN+rVV10": [-1.3, 3.3, 6.3], "rev-vdW-DF2": [6.3, 9.4, 11.5], "optB88-vdW": [3.4, 7.1, 9.6], "spread": [7.6, 6.1, 5.2]}}}, "fastest_reaction_by_r²SCAN+rVV10_at_250_C": {"equation": "Zr(NMe₂)₄ → C₈H₂₃N₄Zr* + H*, by C–H scission", "doubts": ["Some of these results are doubtful; see the notes after them."], "sort": "scission of one of its C–H bonds", "lengths_at_its_top_Å": {"C–H, parting": 1.68}, "bader_charge_of_the_gas's_atoms_at_its_end_e": 0.09, "barrier_eV": {"r²SCAN+rVV10": 0.86, "rev-vdW-DF2": 0.75, "optB88-vdW": 0.82, "spread": "0.11 eV (13%)"}, "top_eV": {"r²SCAN+rVV10": -1.21, "rev-vdW-DF2": -0.68, "optB88-vdW": -0.86, "spread": "0.53 eV (44%)"}, "reaction_energy_eV": {"r²SCAN+rVV10": -1.49, "rev-vdW-DF2": -0.93, "optB88-vdW": -1.11, "spread": "0.56 eV (38%)"}, "vibrations": "calculated and estimated", "log10_prefactor_per_second_at_250_C": 14.3, "notes_on_the_results": {"doubts": ["By r²SCAN+rVV10 at 250 °C its H could return within a second, so its rate holds only if that H is carried off.", "On its path the molecule comes near its periodic image, so the values include that contact.", "Its reaction energy is that of a lower form of the product, to which no way was calculated."]}}, "log10_rate_of_the_fastest_reaction_per_site_per_second": {"r²SCAN+rVV10": [4.2, 4.1, 4.1], "rev-vdW-DF2": [4.1, 3.0, 1.9], "optB88-vdW": [4.2, 4.1, 3.3], "spread": [0.1, 1.1, 2.2]}, "other_reactions": [{"equation": "Zr(NMe₂)₄ → Zr(NMe₂)₃* + NMe₂*", "doubts": ["Some of these results are doubtful; see the notes after them."], "r²SCAN+rVV10": {"top_eV": -1.5, "reaction_energy_eV": -1.8}, "notes_on_the_results": {"doubts": ["At 250 °C its product mostly falls back.", "On its path the molecule comes near its periodic image, so the values include that contact.", "Its reaction energy is that of a lower form of the product, to which no way was calculated."]}}], "notes_on_the_results": {"doubts": ["The bound molecule comes within 2.7 Å of its periodic image, so its energy includes that contact."]}}}, "comparison": {"about": "These are calculated steps on ideal slabs, and no forecast of whether or where a film grows, even where the methods agree. A rule that we built on such steps called 22 of 50 published cases of selective deposition rightly (44%), where always saying “no selectivity” gets 25. What follows comes from the same states as the rates above. The precursor's uptake is how often an empty site gains it for at least a second. Where the bound molecule stays that long, every collision is assumed to count, less any that a calculated saddle before that state turns back. Otherwise it's the collisions times the chance of its likeliest reaction that leaves its central atom there. It has a range where a product can fall back or carry that atom off, or where the whole molecule, if it ignored its neighbours, would fill most sites but leaves within a second, as the further step that uses that state up takes a second or no time. Where r²SCAN+rVV10 has a by-product leave within that second, its calculated exit is the further step, and gives no range.", "log10_of_the_precursor's_uptake_on_Cu(111)_over_that_on_SiO₂": {"r²SCAN+rVV10": [0.0, 0.0, 0.0], "rev-vdW-DF2": [-0.1, -1.1, -2.2], "optB88-vdW": [0.0, -0.1, -0.9], "spread": [0.1, 1.1, 2.2]}, "at_250_C": "By r²SCAN+rVV10, on Cu(111) the precursor is taken up by reacting (Zr(NMe₂)₄ → C₈H₂₃N₄Zr* + H*, by C–H scission), at about 10^4 s⁻¹. On Cu(111) that holds only if the H that it loses doesn't return. On SiO₂ the precursor is taken up by reacting (O–H* + Zr(NMe₂)₄ → O–Zr(NMe₂)₃* + HNMe₂, with further changes of bonds), at about 10^4 s⁻¹. On SiO₂ DFT didn't search for a barrier on the way to that path's start, so the rate may be too high. Its calculated uptake is within tenfold on the two by r²SCAN+rVV10 and optB88-vdW, but at least tenfold faster on SiO₂ by rev-vdW-DF2. It's over 1 s⁻¹ on both by all 3 methods."}, "run_times": {"about": "Measured hours of all the calculations that this pair draws on, most of which other records share. A card is a GPU.", "programs": ["dft", "dft", "PET-MAD-S 1.6.0", "simple-dftd3 1.7"], "r²SCAN+rVV10": {"core_hours": 525.02}, "rev-vdW-DF2": {"core_hours": 29.25}, "optB88-vdW": {"core_hours": 45.38}, "HSE06-D3(BJ)": {"core_hours": 6.29}, "ωB97M-V": {"core_hours": 11.18, "card_hours": 0.01}, "searches, and other runs": {"core_hours": 137.73, "card_hours": 0.07}}}